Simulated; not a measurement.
{"formula": "Co2Pd2AsP", "space_group": "P4mm", "property": "optical response and colour of a metal", "method": {"name": "r²SCAN", "program": "dft", "known_error": "In our tests on 21 metals, its reflectance near 633 nm missed the measured one by 4 percentage points in the median, but by 19 to 28 in copper, TiN and AuAl₂, and in an earlier test by 38 in VN."}, "notes": ["The spectrum is that of independent particles, without local fields or spin–orbit coupling. The free electrons' damping isn't calculated, but taken as 0.1 eV. The transitions between bands are smeared by 0.1 eV, and their lifetimes, which would smooth peaks and dips, are left out.", "A reflectance is a flat surface's at normal incidence, and the colour is that of its mirror reflection in daylight. They and ε are means over polarisations. The film is free-standing and has that mean ε, and the sunlight is AM1.5G. The sphere is far smaller than the wavelength, and a value for a range is a mean over photon energy. The dip is the lowest clear local minimum from 390 to 750 nm, and its place is only rough.", "The lowest plasmon is taken as the first energy at which ε₁ rises through zero with an ε₂ under 2, or under 5 if that zero is sharp. The strongest peak of energy loss can lie far higher. Over 8 eV ε₁ often grazes zero, so the plasmon can be many eV wide, and another zero could have counted. Its energy hasn't been tested against measurement."], "structure": {"cell": {"a": 3.626, "c": 5.969}, "sites": [["Co", "2c", 0.5, 0, 0], ["Pd", "1a", 0, 0, 0.3504], ["Pd", "1b", 0.5, 0.5, 0.5936], ["As", "1a", 0, 0, 0.7593], ["P", "1b", 0.5, 0.5, 0.2055]], "relaxed_in": "r²SCAN", "starting_structure": "a calculated one from the Open Quantum Materials Database"}, "values": {"unscreened_plasma_energy_of_free_electrons_eV": 2.53, "least_unscreened_plasma_energy_over_polarisations_eV": 2.44, "polarisation_of_plasmon_and_onset": "none, as they are those of the mean ε", "lowest_plasmon_eV": 18.55, "interband_onset_eV": null, "reflectance_percent": {"450 nm": 42, "550 nm": 49, "633 nm": 49, "650 nm": 50}, "permittivity_at_633_nm": {"ε1": 4.6, "ε2": 17}, "dip_in_reflectance": {"wavelength_nm": 460, "reflectance_percent": 42}, "interband_ε2": {"0.5 eV": 42, "0.75 eV": 41, "1 eV": 32, "1.25 eV": 28, "1.5 eV": 25, "2 eV": 17, "3 eV": 14, "5 eV": 7.6}, "colour_CIELAB": {"L*": 75, "a*": -1, "b*": 6, "C*": 6}, "sunlight_absorbed_by_an_opaque_piece_percent": 48, "daylight_through_a_10_nm_film_percent": 27, "width_of_hyperbolic_range_eV": 0.0, "absorption_of_a_small_sphere_in_water_um2_per_um3": {"400 to 700 nm": 14, "700 to 1350 nm": 5.2}, "mean_interband_ε2_from_800_to_2500_nm": 34}, "ground_state": {"method": "r²SCAN", "program": "dft", "energy_above_hull_meV_per_atom": 0, "magnetic_order": "none"}, "notes_on_the_results": {"notes": ["The free electrons' plasma energy is 2.53 eV (2.6 across c and 2.4 along c). The mean ε₁ first rises through zero at 0.35 eV, but with an ε₂ of 58 that is too damped to count as a plasmon. The lowest zero that is sharp, or has little loss, is the plasmon at 18.55 eV.", "The mean ε₂ of the transitions between bands is already over 1 at 0.3 eV, the lowest energy that is looked at, so no onset is given. A clear window, in which it stays under 1 just above the plasmon, is looked for only where the plasmon lies under 5 eV.", "At 633 nm, by axis, ε is 8.4 + 18i across c and −3.1 + 15i along c. Depending on the polarisation, it reflects 47% across c and 54% along c, a contrast of 6 points by the unrounded values.", "The absorption of a small sphere of it in water has no strong, clear peak between 0.5 and 5 eV, but rises to 63 μm² per μm³ by 5 eV. The sphere's plasmon needs ε₁ near −3.5 and a small ε₂.", "From 3.51 eV to 4.64 eV, ε₁ is negative for one polarisation and positive for another, and that is the widest of several such stretches. But to count as hyperbolic it has to be larger in size than ε₂ in both, and no such range is 0.05 eV wide. Within that stretch it comes nearest at 4.08 eV, where ε is −1.5 + 10i across c and 4.9 + 11i along c."]}, "run_times": {"this_property": ["r²SCAN single point with independent-particle optics (6 atoms, 720 k-points, 180-point k-mesh for the optics, 92 bands, k·p interpolation between the k-points): 56 s on 4 vCPUs (AMD EPYC)."]}}